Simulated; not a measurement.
{"formula": "EuMnO3", "space_group": "Pnma", "property": "relaxed structure and ground state", "method": {"name": "PBE0", "program": "dft", "in_general": "The crystal is relaxed with density functional theory in a plane-wave PAW code, using PBE0, a hybrid functional with a quarter of exact exchange, with spin. DFT starts from a learned potential's guess (PET-MAD or PET-OMat) where that lies near the starting structure, and from the starting structure too where the guess goes far. A few collinear magnetic orders are tried wherever a moment survives, and the relaxation keeps the starting symmetry unless such an order lowers it. All this is at 0 K, for perfectly ordered crystals, without zero-point energy, spin–orbit coupling, a Hubbard U or long-range dispersion forces. Here r²SCAN relaxes each crystal first and searches its magnetic orders. PBE0 then relaxes it again on a coarser k-mesh, and its energy is corrected to the usual mesh by the change that r²SCAN shows between the two. In HSE06, where we tested it, that leaves an error of about 2 meV per atom in an insulator, and up to 20 in a metal. Where both functionals give a crystal no moments and a gap of over 0.15 eV, and r²SCAN shows that the coarser mesh displaces its structure, that is corrected in the same way."}, "notes": ["Eu's 4f electrons are in the valence. Functionals often place such levels poorly, and we haven't tested PBE0 on them."], "caution": "Some of these results are doubtful; see the notes after them.", "values": {"volume_Å3_per_atom": 11.71, "density_g_per_cm3": 7.23, "formation_energy_eV_per_atom": -2.508, "band_gap_eV": 2.61, "least_direct_gap_eV": 2.97, "magnetic_order": "ferrimagnetic", "net_spin_moment_μB_per_formula_unit": 2.0, "largest_atomic_spin_moment_μB": 5.88}, "structure": {"cell": {"a": 5.907, "b": 7.394, "c": 5.363}, "sites": [["Eu", "4c", 0.0777, 0.25, 0.4896], ["Mn", "4a", 0, 0, 0], ["O", "4c", 0.4662, 0.25, 0.6005], ["O", "8d", 0.1686, 0.5472, 0.7066]], "relaxed_in": "PBE0", "starting_structure": "a measured one from the Crystallography Open Database", "before_relaxation": {"space_group": "Pnma", "cell": {"a": 5.866, "b": 7.448, "c": 5.34}, "sites": [["Eu", "4c", 0.0759, 0.25, 0.4841], ["Mn", "4a", 0, 0, 0], ["O", "4c", 0.47, 0.25, 0.6], ["O", "8d", 0.1746, 0.5487, 0.7065]]}}, "measured": ["Measured at an unlisted temperature: a = 5.866 Å, b = 7.448 Å and c = 5.340 Å (Mori et al., Materials Letters 54, 238, 2002; COD 1531803). The relaxed volume is 0.4% larger. In the measured cell, the relaxed fractional coordinates put every atom within 0.04 Å of its measured place."], "notes_on_the_results": {"notes": ["Relaxed EuMnO₃: space group Pnma, 20 atoms in the primitive cell, 11.71 Å³ per atom, 7.23 g/cm³", "Neighbours: Eu has 8 O at 2.29 to 2.61 Å [1 more O at 3.23 Å]. Mn has 6 O (2 at 1.89, 2 at 1.94 and 2 at 2.28 Å) [MnO₆ octahedron, uneven bonds, angles 86 to 94°]. O1 has 2 Mn at 1.94 Å (145° apart) and 2 Eu at 2.29 and 2.37 Å. O2 has 2 Mn at 1.89 and 2.28 Å and 3 Eu (1 at 2.34, 1 at 2.54 and 1 at 2.61 Å). The shortest Eu–Mn distance is 3.11 Å, Mn–Mn 3.70 Å and Eu–Eu 3.81 Å.", "DFT ends in this structure both from the starting structure and from a learned potential's guess. Those two relaxations were in r²SCAN, from whose result PBE0 went on.", "Formation energy: −2.508 eV per atom, from distorted bcc Eu (space group Cmme, antiferromagnetic in the lowest state that our search found in PBE0), antiferromagnetic δ-Mn (space group Im-3m, not its usual form) and O₂ molecules.", "A moment of about 6 μB marks Eu as trivalent, or nearly so. The real trivalent ion has no moment in its ground state, since its orbital moment, which is left out here, cancels its spin. Functionals also tend to put its one empty majority-spin 4f level too low, which can make a gap far too narrow.", "Magnetism: ferrimagnetic, with a net moment of 2.00 μB per formula unit (μ₀M = 0.398 T). Spins are opposed in all of the Eu–Mn pairs at 3.11 Å and in all at 3.24 Å. The pairs of Mn spins that O bridges at over 140° are Mn–O–Mn at 3.70 Å (145°) and 3.99 Å (146°). The moments within atomic spheres, whose radii are about 0.4 of each atom's shortest bond and so grow with it, are Eu 5.88, Mn −3.29, O1 −0.04, O2 −0.08 μB. r²SCAN searched the magnetic orders from 43 collinear starts, and its best with opposed spins was then relaxed in PBE0, as were parallel spins. In PBE0 it lies 12.3 meV per Eu or Mn atom below them. r²SCAN ranked the orders without a gap, which changes the couplings, so an order that wasn't tried in PBE0 may lie lower. In r²SCAN itself, the best order with opposed spins lies 4.2 meV per Eu or Mn atom below parallel spins.", "PBE0 began from r²SCAN's result, and ran on a coarser k-mesh. r²SCAN makes this crystal a metal, unlike PBE0, so it can't correct the energy for that mesh, which may leave it off by a few meV per atom.", "r²SCAN had relaxed the crystal to 11.24 Å³ per atom.", "The first relaxation, in r²SCAN, ended with no gap, so PBE0 was also started from the starting structure. That start ended within 4 meV per atom of the first, which is too near to rank them on these k-meshes. The first one's result is given.", "Band gap (PBE0): 2.61 eV, from the top of the valence bands at a point near k = (0, 0, 0.11) in the minority spin to the bottom of the conduction bands at a point near k = (0.4, 0, 0.35) in the other. The least direct gap within one spin is 2.97 eV, at a point near k = (0, 0, 0.11). Here k is in the reciprocal axes of the conventional cell. On this structure r²SCAN has no gap."], "on_the_method": {"caveats": ["A moment of about 6 μB marks Eu as trivalent, or nearly so. The real trivalent ion has no moment in its ground state, since its orbital moment, which is left out here, cancels its spin. Functionals also tend to put its one empty majority-spin 4f level too low, which can make a gap far too narrow."]}}, "run_times": {"this_calculation": ["r²SCAN single point, 20 runs (20 atoms, spin-polarised): from 16 s to 74 s (both of those: 72 k-points, light settings) on 4 vCPUs, summing to 13 min.", "r²SCAN single point, 76 runs (spin-polarised): from 8 s (20 atoms, 72 k-points, light settings) to 2.4 min (20 atoms, 392 k-points) on 16 vCPUs, summing to 32 min.", "r²SCAN relaxation, 12 runs (20 atoms, spin-polarised): from 24 s (72 k-points, 4 steps) to 5.8 min (392 k-points, 6 steps) on 16 vCPUs, summing to 22 min.", "r²SCAN single point, 7 runs (spin-polarised, light settings): from 3.6 min (20 atoms, 90 k-points) to 13 min (40 atoms, 48 k-points) on 16 vCPUs, summing to 53 min.", "r²SCAN+U single point, 26 runs (20 atoms, spin-polarised): from 17 s (36 k-points) to 93 s (96 k-points, light settings) on 4 vCPUs, summing to 14 min.", "r²SCAN+U single point, 44 runs (spin-polarised): from 8 s to 1.7 min (both of those: 20 atoms, 72 k-points, light settings) on 16 vCPUs, summing to 18 min.", "r²SCAN+U search for the lowest filling of the orbitals, 4 runs (20 atoms, 18 k-points, spin-polarised, light settings): 50 s to 5.1 min each on 4 vCPUs, summing to 12 min.", "r²SCAN+U single point, 4 runs (20 atoms, 90 k-points, spin-polarised, light settings): 55 s to 2.5 min each on 16 vCPUs (AMD EPYC), summing to 6.6 min.", "PBE0 single point, 7 runs (20 atoms, 64 k-points, spin-polarised): 5.7 to 23 min each on 16 vCPUs, summing to 1.7 h.", "PBEsol+U single point, 18 runs (20 atoms, 18 k-points, spin-polarised): 9 to 27 s each on 4 vCPUs, summing to 5.5 min.", "PBEsol+U search for the lowest filling of the orbitals, 5 runs (20 atoms, 18 k-points, spin-polarised, light settings): 2.7 to 3.6 min each on 4 vCPUs, summing to 16 min.", "PBE0 relaxation, 7 runs (20 atoms, 64 k-points, spin-polarised): from 3.4 min (2 steps) to 29 min (13 steps) on 16 vCPUs, summing to 64 min.", "PBE0 single point, 4 runs (20 atoms, 64 k-points, spin-polarised): 85 s to 2.3 min each on 16 vCPUs, summing to 7.3 min.", "r²SCAN single point with band energies, 2 runs (20 atoms, 420 k-points, spin-polarised): 20 s (bands at 14 k-points) and 1.7 min (bands at 180 k-points) on 16 vCPUs.", "PBE0 single point with band energies (20 atoms, 64 k-points, bands at 2 k-points, spin-polarised): 2.0 min on 16 vCPUs (AMD EPYC).", "Together these used 87 vCPU-hours."]}}